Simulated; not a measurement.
{"formula": "V5Ge3", "space_group": "I4/mcm", "property": "dilute substitutional solute", "of": {"solute": "P"}, "method": {"name": "r²SCAN supercell, relaxed in a fixed cell and corrected for its strain", "program": "dft", "known_error": "In pure non-magnetic metals, plain r²SCAN missed 22 measured heats of solution by 0.13 eV on average and up to 0.5, 32 changes of volume by 0.6 Å³ and up to 3.8, with transition metals' the worst, and 18 bindings with a vacancy by 0.07 eV and up to 0.2, and all three heats at saturation were 0.3 to 0.7 eV too high; no compound was checked; no magnet was checked in this functional."}, "notes": ["One atom of P took the place of one of Ge or V in an antiferromagnetic supercell of 48 atoms that repeats every 9.6 Å, and the atoms were relaxed in the fixed cell. Each of four unlike sites was calculated.", "An element's sites are numbered in the order in which the structure lists them.", "The remaining notes are on the crystal's structure and ground state.", "r²SCAN can give a metal moments that are too large, or that the real one lacks, and can choose the wrong order."], "caution": "The crystal's structure or ground state is in some doubt; see the notes after the results.", "structure": {"cell": {"a": 9.584, "c": 4.824}, "sites": [["V", "4b", 0, 0.5, 0.25], ["V", "16k", 0.0763, 0.228, 0], ["Ge", "4a", 0, 0, 0.25], ["Ge", "8h", 0.165, 0.665, 0]], "relaxed_in": "r²SCAN", "starting_structure": "a calculated one from the Materials Project"}, "values": {"replaces": "Ge", "site": ["Ge", "8h", 0.165, 0.665, 0], "heat_of_solution_from_its_element_eV": -1.74, "chemical_potential_of_the_replaced_atom_for_that_heat_from_its_element_eV": -0.61, "heat_of_solution_at_saturation_eV": 0.2, "change_of_volume_Å3_per_solute_atom": -4.8}, "ground_state": {"method": "r²SCAN", "program": "dft", "energy_above_hull_meV_per_atom": 0, "magnetic_order": "antiferromagnetic"}, "notes_on_the_results": {"notes": ["Its heat of solution on Ge2 is −1.74 eV, counted from black P (space group Cmce; measured enthalpies usually start from red P or else from white P, which lies higher), so dissolving it gives off heat. That is for the growth of the host that favours the solute most, with a chemical potential, counted from the element at 0 K, of −0.61 eV for Ge, in equilibrium with solid V₃Ge from the Materials Project. The heat would be −1.61 eV on Ge1, 0.60 eV on V1 and 0.74 eV on V2, in the growth that favours each. So those differences needn't be site preferences. The P prefers the site of Ge2 to that of V1 by 2.71 eV where the host is grown poorest in Ge, and the site of Ge2 to that of V1 by 1.74 eV where it is poorest in V. At saturation the heat on Ge2 is 0.20 eV, with chemical potentials, counted from the elements at 0 K, of −1.33 eV for P and 0.00 eV for Ge, in equilibrium with elemental Ge and solid V₁₂P₇ from the Materials Project. The higher the heat at saturation, the less dissolves.", "With the P on Ge2, relaxing moves the nearest atoms: 10 V by 0.05 Å inwards on average. The P ends 0.03 Å off the site, and as nearest neighbours has 10 V at 2.46 to 2.72 Å. By the cell's stress and the host's bulk modulus, each atom of P would shrink the crystal by 4.8 Å³, or 35% of a mean atom's volume. For the fixed cell's strain, 0.01 eV has been taken off its energy there. The P has next to no moment.", "On Ge1 the P would change the volume by −5.2 Å³, and has 2 Ge at 2.40 Å and 8 V at 2.53 Å. On V1 it would change the volume by +3.6 Å³, ends 0.62 Å off the site, and has 6 V at 2.35 to 2.69 Å and 3 Ge at 2.40 to 2.65 Å. On V2 it would change the volume by +3.5 Å³, ends 0.60 Å off the site, and has 2 Ge at 2.38 to 2.81 Å and 5 V at 2.42 to 2.61 Å.", "No site between the atoms was calculated. Each cell was relaxed again after the P had been pushed 0.3 Å off its place, so that no symmetry could hold it. That lowered the cell's energy by 0.23 eV for the lone P on V1, and the results above are for that form. A lower form may still have been missed. Zero-point motion and the entropy of vibrations are left out.", "The remaining notes are on the crystal's structure and ground state.", "Learned potentials relaxed some other structures of this formula and put them higher, and DFT didn't calculate them, so one may still be lower."]}, "run_times": {"this_property": ["Choice of a supercell: 2 s on 16 vCPUs (AMD EPYC).", "r²SCAN single point (16 atoms, 648 k-points, spin-polarised): 28 s on 16 vCPUs (AMD EPYC).", "r²SCAN single point, 7 runs (spin-polarised): from 29 s (16 atoms, 648 k-points) to 6.8 min (48 atoms, 6×6×6 k-mesh) on 16 vCPUs, summing to 25 min.", "r²SCAN relaxation in a fixed cell, 13 runs (48 atoms, 3×3×3 k-mesh, spin-polarised): from 45 s (4 steps) to 6.7 min (7 steps) on 16 vCPUs (AMD EPYC), summing to 30 min.", "Together these used 15 vCPU-hours.", "Its runs, timed or not, include those on the perfect crystal, but not any shared ones behind its elements' energies and its competing phases."]}}